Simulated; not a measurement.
{"formula": "FeCoB", "space_group": "Fmmm", "property": "magnetic moments under pressure", "method": {"name": "r²SCAN, from cells of slightly less and more volume with the shape and atoms relaxed, at 0 K", "program": "dft", "known_error": "In our tests of r²SCAN on three strongly magnetic metals, the net moment's fall with pressure was within 12% of the measured one in two of them, but three times too small in YFe₂, and in 29 crystals whose d ln m/d ln V was 1 or more, another meta-GGA found no magnetic order in half, and typically differed by a factor of two in the rest."}, "notes": ["The remaining notes are on the crystal's structure and ground state.", "r²SCAN puts the magnetic metals Cr, Fe and Co too low in energy beside many of their compounds, so one that has been made can seem unstable, most of all where that element is among its competing phases.", "r²SCAN can give a metal moments that are too large, or that the real one lacks, and can choose the wrong order."], "values": {"log_moment_slope_with_log_volume": 0.78, "hydrostatic_bulk_modulus_GPa": 260}, "structure": {"cell": {"a": 4.163, "b": 7.084, "c": 7.185}, "sites": [["Fe", "8h", 0, 0.1645, 0], ["Co", "8i", 0, 0, 0.3334], ["B", "8f", 0.25, 0.25, 0.25]], "relaxed_in": "r²SCAN", "starting_structure": "a calculated one from the Materials Project"}, "ground_state": {"method": "r²SCAN", "program": "dft", "energy_above_hull_meV_per_atom": 45, "magnetic_order": "ferromagnetic"}, "notes_on_the_results": {"notes": ["With 2% less and more volume (steps of 0.02 in ln V), and the shape and atoms relaxed, in the same magnetic order, the pressure changes by +5.43 and −4.97 GPa, which is a bulk modulus of 260 GPa. Each 1% of volume changes a by 0.36%, b by 0.31% and c by 0.33%.", "The integral of the spin density's size, which is 1.43 μB per atom, changes by −1.59% when squeezed and by +1.55% when stretched, so d ln m/d ln V is 0.78. The net moment changes by −0.048 and +0.045 μB per formula unit."]}, "run_times": {"this_property": ["r²SCAN relaxation in a fixed cell, 6 runs (6 atoms, 12×12×12 k-mesh, spin-polarised): from 11 s (2 steps) to 47 s (4 steps) on 16 vCPUs (AMD EPYC), summing to 2.3 min."]}}